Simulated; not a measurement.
{"formula": "BaAu11Ge", "space_group": "C2/m", "property": "electric field gradients and quadrupole couplings", "method": {"name": "r²SCAN", "program": "dft", "known_error": "These runs use's own PAW data, which differ from the ground state's."}, "notes": ["The gradients are for atoms at rest. Vzz is the tensor's principal value of largest size. A coupling is the size of eQVzz/h, for the isotope's tabulated quadrupole moment Q (Stone, IAEA, INDC(NDS)-0833, 2021). A site's number counts its element's sites in the structure's order.", "Spin–orbit coupling is left out, which can move the gradients at and beside Au. In our tests it moved some heavy elements' by next to nothing, and Bi's in Bi₂Se₃ by over half."], "caution": "Some of these results are doubtful; see the notes after them.", "values": {"sites": {"Ba": {"Vzz_1e21_V_per_m2": -2.08, "asymmetry": 0.03, "isotope": "137Ba", "quadrupole_coupling_size_MHz": 11.8, "highest_NQR_line_MHz": 5.92}, "Au1": {"Vzz_1e21_V_per_m2": -16.8, "asymmetry": 0.58, "Vzz_axis": "along b", "isotope": "197Au", "quadrupole_coupling_size_MHz": 223, "highest_NQR_line_MHz": 117}, "Au2": {"Vzz_1e21_V_per_m2": 23.7, "asymmetry": 0.53, "Vzz_axis": "at 66° to its shortest bond (to Au)", "isotope": "197Au", "quadrupole_coupling_size_MHz": 314, "highest_NQR_line_MHz": 164}, "Au3": {"Vzz_1e21_V_per_m2": -15.2, "asymmetry": 0.17, "Vzz_axis": "at 32° to its shortest bond (to Ge)", "isotope": "197Au", "quadrupole_coupling_size_MHz": 201, "highest_NQR_line_MHz": 101}, "Au4": {"Vzz_1e21_V_per_m2": -13.2, "asymmetry": 0.73, "Vzz_axis": "at 24° to its shortest bond (to Au)", "isotope": "197Au", "quadrupole_coupling_size_MHz": 175, "highest_NQR_line_MHz": 94.8}, "Ge": {"Vzz_1e21_V_per_m2": -10.2, "asymmetry": 0.28, "isotope": "73Ge", "quadrupole_coupling_size_MHz": 48.6, "highest_NQR_line_MHz": 8.04}}}, "structure": {"cell": {"a": 5.559, "b": 13.204, "c": 7.224, "beta": 104.31}, "sites": [["Ba", "2a", 0, 0, 0], ["Au", "2c", 0, 0, 0.5], ["Au", "4e", 0.25, 0.25, 0], ["Au", "8j", 0.0672, 0.3912, 0.2263], ["Au", "8j", 0.1193, 0.1845, 0.3484], ["Ge", "2d", 0, 0.5, 0.5]], "relaxed_in": "r²SCAN", "starting_structure": "a guess, made by putting other elements into a known structure and scaling its cell"}, "ground_state": {"method": "r²SCAN", "program": "dft", "energy_above_hull_meV_per_atom": 42, "magnetic_order": "none"}, "notes_on_the_results": {"notes": ["By Löwdin's projections in the DFT code, Au1's d orbitals hold 9.70 electrons, and dxy + dx²−y² − (dxz + dyz)/2 − dz² is 0.00, with z along the axis of Vzz; Au2's d orbitals hold 9.73 electrons, and dxy + dx²−y² − (dxz + dyz)/2 − dz² is −0.01, with z along the axis of Vzz; Au3's d orbitals hold 9.71 electrons, and dxy + dx²−y² − (dxz + dyz)/2 − dz² is +0.06, with z along the axis of Vzz. These counts move charge from anions to cations, so they compare only between sites with like neighbours, and to about 0.03 electron. A positive imbalance makes Vzz more positive, but uneven p orbitals, which aren't counted, often outweigh it.", "The gradient at Au1, Au2, Au3 and Au4 is less sure than the known error says. Those of linear gold(I) were 11 to 38% too small, and those of square-planar gold(III) up to 1.9 mm/s off, most of all where the measured one is near zero.", "At Ba and Ge, a coarser mesh of k-points may change the gradient by up to a quarter, or by 0.04 × 10²¹ V/m² where it is small."]}, "run_times": {"this_property": ["r²SCAN single point with electric field gradients (13 atoms, 756 k-points): 61 s on 16 vCPUs (Intel Xeon).", "r²SCAN single point with electric field gradients on a coarser k-mesh as a check (13 atoms, 375 k-points): 3.5 min on 4 vCPUs (Intel Xeon).", "r²SCAN single point (13 atoms, 375 k-points): 22 s on 16 vCPUs (AMD EPYC).", "Together these used 36 vCPU-minutes."]}}